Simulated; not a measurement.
{"layers_of": "N", "formula": "N", "series": "Only the coverage changes.", "face": "ε-TaN(10-11)", "about": "Part of a network of reactions for the thermal atomic layer deposition of TaN on itself. The slab was cut from the crystal at rev-vdW-DF2's lattice (a = 5.210, c = 2.913 Å), and is 9.2 Å thick, with its lowest 58% of atoms held and N outermost. In rev-vdW-DF2 it had the lowest surface energy of 12 endings with the film's own formula, of 4 low-index faces that aren't polar, each in its smallest cell. In rev-vdW-DF2's tests of this slab with Cl, CO and an adatom, a finer k-mesh than the energies' moved an energy of adsorption by up to 0.02 eV (0.7%), a wider cell (where the site was the same) by 0.006 eV (0.3%), and more held layers by 0.03 eV (1.1%), where the percentages are of those energies' mean size. Vibrations are taken on a rigid slab, so by the reduced mass the stretch of a bond to one of its N, other than H's, can be a quarter or more too low. The film is taken to be this form of the crystal, though it may grow in another, or be amorphous.", "method": "Plane-wave PAW DFT in our DFT code. rev-vdW-DF2 made the structures and vibrations, from starts that learned potentials proposed, and r²SCAN+rVV10, optB88-vdW and RPBE are single points on those structures. optB88-vdW is close kin to rev-vdW-DF2, so their agreement shows little. RPBE has no dispersion, so it binds large fragments too weakly, to the slab and to each other. A star marks what is adsorbed. Energies are electronic, with no zero-point energy unless they say so. PET-MAD ran with D3 dispersion. The slab is Ta48N48, with its lowest 56 atoms held, in a cell of 1.12 nm² by 25 Å, with a dipole correction. Its k-mesh is 2×2 shifted for structures and 3×3 shifted for energies, which are extrapolated from a Gaussian smearing of 0.2 eV. Each energy had a search for lower electronic states. rev-vdW-DF2's also tested for a magnet, and the other methods have spin only where it found one. Each layer is the lowest that was found with every copy whole and touching the slab, and with no atom of the slab over about 1.8 Å from its site. It has to repeat with the cell, so an order that doesn't fit is missed. Copies may not come within bonding distance, of about 1.25 single bonds, except by metal, Si or B atoms, or as bare P. Nothing here tests a layer against breaking up, or against a compound of the film.", "known_errors": ["Against 9 binding energies of H, O and small molecules on Ru, Rh and Ir, derived from measurements, the mean absolute error was 0.33 eV (29% of the mean size) in rev-vdW-DF2, 0.49 (43%) in r²SCAN+rVV10, 0.33 (29%) in optB88-vdW and 0.29 (25%) in RPBE. In rev-vdW-DF2, all of them were too strong. RPBE's error is mostly that of NH₃ and two alkanes, which it binds too weakly or not at all. In rev-vdW-DF2, 7 differences between them of over 0.2 eV (0.61 on average) were 25% off, and 100% had the right sign. So rev-vdW-DF2 missed our pass mark (0.2 eV and 25%, with differences under 50% off and 85% right in sign). Trends between faces are barely tested. No measured case had a halogen, a precursor or a large ligand, or was on Mo or a compound.", "Against the 7 densest layers seen in vacuum on Ru and Rh, the mean absolute error was 0.10 of a layer (17% of the mean size) in rev-vdW-DF2, 0.14 (23%) in r²SCAN+rVV10, 0.10 (17%) in optB88-vdW and 0.08 (14%) in RPBE. Ours end where one more molecule binds by under 30 kT, partly at assumed temperatures, and Cl's and Br's were 56% and 31% too dense in rev-vdW-DF2, though slow sticking may limit the measured ones. Against 2 measured falls of binding with coverage on Ru, the mean absolute error was 0.18 eV (41% of the mean size) in rev-vdW-DF2, 0.15 (34%) in r²SCAN+rVV10, 0.18 (40%) in optB88-vdW and 0.07 (16%) in RPBE. So rev-vdW-DF2 met our pass mark (20% in the layers, and 0.2 eV and 50% in the falls). No measured case was of a large ligand, or on Mo or a compound.", "For 42 random fragments and faces, a search twice as long from another seed differed by 0.010 eV a copy on average over 216 counts (4% of their mean change with coverage), and 0.24 at worst, where no atom of the slab had moved by over 0.8 Å. Where one had, it was 0.037 eV a copy on average over 69 counts (11% of their mean change with coverage), and 0.23 at worst.", "In 54 random cases with no spin in the narrower cells, VASP's r²SCAN+rVV10 gave the changes in a copy's mean energy with coverage within 0.011 eV of this program's on average (2.4% of their mean size), and 0.05 eV at worst."], "search": "At each count the learned potential PET-MAD began 48 to 112 relaxations, of ordered and random arrangements and of changes to the lowest. Another learned potential also ranked the lowest, with short anneals. DFT relaxed up to 7 of each count, and a lower one may exist.", "reaction": "½ N2(g) → N*", "how_to_read": "A further copy's energy is the mean for those added since the row before. Structures have z from the clean slab's highest atom. Only the last listed copy vibrates, with everything else still, and it needn't be a typical one.", "clean_face_in_rev-vdW-DF2": {"sides_Å": [[10.74, 0.0], [0.0, 10.42]], "repeats_of_its_smallest_cell": 4, "work_function_eV": 4.28, "highest_atoms_Å": "N 3.90 6.23 -2.36; N 9.27 8.84 -2.36; N 3.90 1.02 -2.36; N 9.27 3.63 -2.36; N 3.04 3.61 -1.82; N 8.41 6.21 -1.82; N 3.04 8.82 -1.82; N 8.41 1.00 -1.82; Ta 4.98 2.63 -1.22; Ta 10.35 5.23 -1.22; Ta 4.98 7.84 -1.22; Ta 10.35 0.02 -1.22; Ta 1.49 2.60 -0.89; Ta 6.86 5.21 -0.89; Ta 1.49 7.81 -0.89; Ta 6.86 0.00 -0.89; N 1.63 5.80 -0.83; N 7.01 8.41 -0.83; N 1.64 0.59 -0.83; N 7.01 3.20 -0.83; Ta 3.73 5.24 -0.56; Ta 9.10 7.85 -0.56; Ta 3.73 0.03 -0.56; Ta 9.10 2.64 -0.56; N 10.74 3.59 0.00; N 5.37 6.20 0.00; N 10.74 8.80 0.00; N 5.37 0.99 0.00"}, "layers": [{"copies": 1, "per_nm²": 0.9, "each_further_copy_eV": {"rev-vdW-DF2": -1.55, "r²SCAN+rVV10": -1.69, "optB88-vdW": -1.63, "RPBE": -1.22, "range": "0.47 eV, 31% of their mean size (0.14 eV without RPBE)", "signs": "agree"}, "in_rev-vdW-DF2": {"copies_by_their_bonds": {"N to 3 Ta": 1}, "bonds_to_the_slab_Å": {"N–Ta": "1.99 to 2.29"}, "mean_bader_charge_e": -1.4, "work_function_eV": 4.48, "largest_move_of_a_slab_atom_Å": 0.24, "the_last_copy's_wavenumbers_cm-1": "226 388 594", "structure_Å": "N 3.40 3.31 0.36"}}, {"copies": 4, "per_nm²": 3.6, "each_further_copy_eV": {"rev-vdW-DF2": -1.47, "r²SCAN+rVV10": -1.62, "optB88-vdW": -1.53, "RPBE": -1.11, "range": "0.51 eV, 36% of their mean size (0.15 eV without RPBE)", "signs": "agree"}, "mean_of_all_copies_eV": {"rev-vdW-DF2": -1.49, "r²SCAN+rVV10": -1.64, "optB88-vdW": -1.55, "RPBE": -1.14}, "in_rev-vdW-DF2": {"copies_by_their_bonds": {"N to 3 Ta": 4}, "bonds_to_the_slab_Å": {"N–Ta": "1.97 to 2.24"}, "to_the_nearest_other_copy_Å": "5.21", "mean_bader_charge_e": -1.39, "work_function_eV": 5.07, "largest_move_of_a_slab_atom_Å": 0.26, "the_last_copy's_wavenumbers_cm-1": "215 386 604", "structure_Å": "N 3.47 8.42 0.32; N 3.47 3.21 0.32; N 8.84 0.61 0.32; N 8.84 5.82 0.32"}}, {"copies": 5, "per_nm²": 4.5, "each_further_copy_eV": {"rev-vdW-DF2": 0.14, "r²SCAN+rVV10": -0.02, "optB88-vdW": 0.14, "RPBE": 0.81, "range": "0.83 eV, 299% of their mean size (0.16 eV without RPBE)", "signs": "too near zero to tell"}, "mean_of_all_copies_eV": {"rev-vdW-DF2": -1.16, "r²SCAN+rVV10": -1.31, "optB88-vdW": -1.22, "RPBE": -0.75}, "in_rev-vdW-DF2": {"copies_by_their_bonds": {"N to 3 Ta": 4, "N to 4 Ta": 1}, "bonds_to_the_slab_Å": {"N–Ta": "1.95 to 2.40"}, "to_the_nearest_other_copy_Å": "2.84 to 5.10", "copies_under_a_slab_atom": 1, "mean_bader_charge_e": -1.39, "work_function_eV": 5.13, "largest_move_of_a_slab_atom_Å": 0.34, "the_last_copy_is_bonded": "N to 3 Ta", "the_last_copy's_wavenumbers_cm-1": "246 439 631", "structure_Å": "N 3.30 8.41 0.38; N 5.21 9.65 -1.32; N 3.35 3.23 0.34; N 8.82 5.76 0.31; N 9.01 0.66 0.36"}}, {"copies": 6, "per_nm²": 5.4, "each_further_copy_eV": {"rev-vdW-DF2": 1.15, "r²SCAN+rVV10": 1.05, "optB88-vdW": 1.2, "RPBE": 1.61, "range": "0.56 eV, 45% of their mean size (0.15 eV without RPBE)", "signs": "agree"}, "mean_of_all_copies_eV": {"rev-vdW-DF2": -0.78, "r²SCAN+rVV10": -0.92, "optB88-vdW": -0.81, "RPBE": -0.36}, "in_rev-vdW-DF2": {"copies_by_their_bonds": {"N to 3 Ta": 3, "N to 4 Ta": 1, "N to 1 N and 2 Ta": 1, "N to 2 Ta": 1}, "bonds_to_the_slab_Å": {"N–N": "1.48", "N–Ta": "1.89 to 2.45"}, "to_the_nearest_other_copy_Å": "2.87 to 4.19", "copies_under_a_slab_atom": 1, "mean_bader_charge_e": -1.28, "work_function_eV": 5.48, "largest_move_of_a_slab_atom_Å": 0.37, "the_last_copy_is_bonded": "N to 3 Ta", "the_last_copy's_wavenumbers_cm-1": "264 422 597", "structure_Å": "N 3.27 8.41 0.39; N 5.21 9.66 -1.32; N 3.40 3.23 0.32; N 7.57 3.63 0.32; N 9.47 6.04 0.45; N 8.97 0.59 0.33"}}, {"copies": 8, "per_nm²": 7.1, "mean_of_all_copies_eV": {"rev-vdW-DF2": -0.47, "r²SCAN+rVV10": -0.6, "optB88-vdW": -0.55, "RPBE": -0.1}, "in_rev-vdW-DF2": {"copies_by_their_bonds": {"N to 2 Ta": 4, "N to 3 Ta": 3, "N to 1 N and 2 Ta": 1}, "bonds_to_the_slab_Å": {"N–N": "1.48", "N–Ta": "1.88 to 2.19"}, "to_the_nearest_other_copy_Å": "2.66 to 3.10", "mean_bader_charge_e": -1.26, "work_function_eV": 5.77, "largest_move_of_a_slab_atom_Å": 1.63, "the_last_copy_is_bonded": "N to 2 Ta", "the_last_copy's_wavenumbers_cm-1": "233 634 687", "structure_Å": "N 7.87 8.45 1.49; N 2.71 3.89 0.83; N 2.23 8.55 0.84; N 8.76 0.51 0.32; N 3.65 1.48 0.24; N 5.02 9.14 0.40; N 7.40 3.56 0.34; N 9.58 5.76 0.57"}}, {"copies": 9, "per_nm²": 8.0, "mean_of_all_copies_eV": {"rev-vdW-DF2": -0.18, "r²SCAN+rVV10": -0.3, "optB88-vdW": -0.24, "RPBE": 0.2}, "in_rev-vdW-DF2": {"copies_by_their_bonds": {"N to 2 Ta": 4, "N to 1 N and 3 Ta": 2, "N to 3 Ta": 2, "N to 1 N and 2 Ta": 1}, "bonds_to_the_slab_Å": {"N–N": "1.44 to 1.55", "N–Ta": "1.85 to 2.27"}, "to_the_nearest_other_copy_Å": "2.85 to 3.18", "mean_bader_charge_e": -1.2, "work_function_eV": 5.49, "largest_move_of_a_slab_atom_Å": 1.73, "the_last_copy_is_bonded": "N to 1 N and 3 Ta", "the_last_copy's_wavenumbers_cm-1": "376 523 684", "structure_Å": "N 2.46 8.54 0.76; N 5.16 9.45 0.34; N 2.77 4.22 0.99; N 7.98 8.27 1.62; N 7.33 3.52 0.35; N 9.65 5.67 0.61; N 3.62 1.58 0.36; N 8.78 0.46 0.46; N -0.10 3.06 -0.19"}}, {"copies": 10, "per_nm²": 8.9, "mean_of_all_copies_eV": {"rev-vdW-DF2": -0.07, "r²SCAN+rVV10": -0.19, "optB88-vdW": -0.12, "RPBE": 0.33}, "in_rev-vdW-DF2": {"copies_by_their_bonds": {"N to 3 Ta": 3, "N to 2 Ta": 3, "N to 1 N and 2 Ta": 2, "N to 1 N and 3 Ta": 2}, "bonds_to_the_slab_Å": {"N–N": "1.38 to 1.59", "N–Ta": "1.87 to 2.27"}, "to_the_nearest_other_copy_Å": "2.70 to 3.10", "mean_bader_charge_e": -1.18, "work_function_eV": 5.47, "largest_move_of_a_slab_atom_Å": 1.63, "the_last_copy_is_bonded": "N to 3 Ta", "the_last_copy's_wavenumbers_cm-1": "349 572 622", "structure_Å": "N 0.80 6.04 -0.28; N 8.76 0.50 0.54; N 7.13 3.31 0.40; N 2.80 4.33 0.95; N 3.55 1.65 0.34; N 2.35 8.79 0.90; N 7.74 8.35 1.66; N 5.08 9.48 0.32; N -0.16 3.05 -0.18; N 8.76 5.46 0.51"}}, {"copies": 12, "per_nm²": 10.7, "mean_of_all_copies_eV": {"rev-vdW-DF2": 0.16, "r²SCAN+rVV10": 0.07, "optB88-vdW": 0.13, "RPBE": 0.58}, "in_rev-vdW-DF2": {"copies_by_their_bonds": {"N to 2 Ta": 4, "N to 1 N and 2 Ta": 3, "N to 1 N and 3 Ta": 3, "N to 3 Ta": 1, "N to 4 Ta": 1}, "bonds_to_the_slab_Å": {"N–N": "1.37 to 1.46", "N–Ta": "1.85 to 2.46"}, "to_the_nearest_other_copy_Å": "2.69 to 3.02", "mean_bader_charge_e": -1.1, "work_function_eV": 5.72, "largest_move_of_a_slab_atom_Å": 1.57, "the_last_copy_is_bonded": "N to 1 N and 2 Ta", "the_last_copy's_wavenumbers_cm-1": "357 661 754", "structure_Å": "N 0.75 5.88 -0.25; N 8.20 1.25 1.27; N 6.23 3.32 0.28; N 2.76 4.13 0.96; N 3.65 1.55 0.29; N 2.11 8.82 0.85; N 7.52 8.50 1.63; N 5.06 9.83 -0.85; N 10.57 2.91 -0.21; N 8.52 4.85 0.42; N 4.44 6.93 0.47; N 9.92 8.02 0.18"}}, {"copies": 13, "per_nm²": 11.6, "mean_of_all_copies_eV": {"rev-vdW-DF2": 0.45, "r²SCAN+rVV10": 0.4, "optB88-vdW": 0.45, "RPBE": 0.86}, "in_rev-vdW-DF2": {"copies_by_their_bonds": {"N to 1 N and 2 Ta": 5, "N to 3 Ta": 3, "N to 1 N and 3 Ta": 3, "N to 4 Ta": 1, "N to 1 N and 1 Ta": 1}, "bonds_to_the_slab_Å": {"N–N": "1.31 to 1.49", "N–Ta": "1.90 to 2.69"}, "to_the_nearest_other_copy_Å": "2.36 to 3.01", "copies_under_a_slab_atom": 2, "mean_bader_charge_e": -0.98, "work_function_eV": 5.51, "largest_move_of_a_slab_atom_Å": 1.24, "the_last_copy_is_bonded": "N to 1 N and 2 Ta", "the_last_copy's_wavenumbers_cm-1": "331 489 765", "structure_Å": "N 8.86 5.71 0.59; N 7.63 8.34 0.29; N 4.78 1.33 0.63; N 2.02 0.99 0.44; N 1.60 4.08 1.15; N 10.18 3.21 0.74; N -0.42 7.20 -1.11; N 4.62 5.64 1.40; N 8.82 0.47 0.37; N 6.30 4.15 -0.61; N 3.59 3.50 -0.75; N 3.42 8.54 0.44; N 11.29 8.26 1.27"}}, {"copies": 14, "per_nm²": 12.5, "mean_of_all_copies_eV": {"rev-vdW-DF2": 0.96, "r²SCAN+rVV10": 0.95, "optB88-vdW": 0.97, "RPBE": 1.32}, "in_rev-vdW-DF2": {"copies_by_their_bonds": {"N to 1 N and 1 Ta": 5, "N to 1 N and 2 Ta": 4, "N to 3 Ta": 3, "N to 1 N and 3 Ta": 2}, "bonds_to_the_slab_Å": {"N–N": "1.18 to 1.52", "N–Ta": "1.92 to 2.34"}, "to_the_nearest_other_copy_Å": "2.37 to 3.07", "mean_bader_charge_e": -0.75, "work_function_eV": 5.99, "largest_move_of_a_slab_atom_Å": 1.55, "the_last_copy_is_bonded": "N to 1 N and 1 Ta", "the_last_copy's_wavenumbers_cm-1": "235 581 1013", "structure_Å": "N 1.20 3.47 1.42; N 3.40 3.30 -0.56; N 6.01 3.78 0.04; N 5.39 7.56 1.08; N 0.98 5.88 -0.03; N 3.26 8.62 0.41; N 4.36 1.29 0.92; N 1.72 1.01 0.43; N 9.60 3.13 1.57; N 10.45 8.43 1.35; N 8.79 5.82 0.55; N 7.59 8.58 0.11; N 9.25 0.68 0.42; N 6.55 0.74 1.65"}}], "denser_layers": "The search stopped once further copies bound over 3.5 eV more weakly than a lone one on PET-MAD. Beyond 12 in the cell further copies bind over 3.5 eV more weakly than a lone one in rev-vdW-DF2, so those rows are forced packings. A real layer may saturate well before that, or take up more by rebuilding the face further.", "unevenness": "In rev-vdW-DF2 these counts lie above patches of a thinner and a denser layer: 6 (0.45 eV a cell), 9 (0.68 eV a cell), 10 (0.25 eV a cell). Either the copies gather into islands, or the denser layer rebuilds the face, or the cell or the search missed a lower arrangement.", "lower_structures": ["In rev-vdW-DF2, with 14 in the cell, a start in which two copies came within bonding distance ended 7.89 eV a cell lower, so that layer is at best metastable."], "whether_the_methods_agree_on_further_copies": {"margin_eV": 0.05, "on_each_member's_sign": {"agree": 3, "disagree": 0, "too_close_to_tell": 1}, "on_each_pair's_order": {"agree": 6, "disagree": 0}}, "doubts": ["Some of these results are doubtful; see the notes after them."], "notes_on_the_results": {"doubts": ["With 9, 12, 13, 14 in the cell, the vibrating copy is bonded to a light atom of the slab, which is held still. By the reduced mass that can put the bond's stretch a quarter or more too low.", "With 8, 9, 10, 12, 13, 14 in the cell, atoms of the slab move by up to 1.7 Å, which the listed structures don't show. So those energies include a lifting of atoms or a rebuilding of the face, which wasn't searched for itself. They can lie several eV a cell above the lowest, so no further copy's energy is listed between such a row and the next."]}, "run_times": ["a search for a fragment's layers with the learned potential PET-MAD (110 atoms): 2,841 s on 16 vCPUs (AMD EPYC).", "anneals by molecular dynamics, and relaxations with a learned potential, and not DFT, 10 runs (97 to 110 atoms): 84 to 157 s each on one shared H100.", "relaxations with a learned potential, and not DFT, 10 runs (97 to 110 atoms): 2 to 3 s each on one shared H100.", "rev-vdW-DF2 relaxation of a slab in our DFT code, 40 runs (96 to 110 atoms): 72 to 1,875 s each on 16 vCPUs (AMD EPYC, Intel Xeon).", "rev-vdW-DF2 single point on a slab in our DFT code, with a search for lower electronic states, 12 runs (96 to 110 atoms): 51 to 1,836 s each on 16 vCPUs (AMD EPYC, Intel Xeon).", "r²SCAN+rVV10 single point on a slab in our DFT code, with a search for lower electronic states, 11 runs (96 to 110 atoms): 217 to 740 s each on 16 vCPUs (AMD EPYC, Intel Xeon).", "optB88-vdW single point on a slab in our DFT code, with a search for lower electronic states, 11 runs (96 to 110 atoms): 71 to 321 s each on 16 vCPUs (AMD EPYC, Intel Xeon).", "RPBE single point on a slab in our DFT code, with a search for lower electronic states, 11 runs (96 to 110 atoms): 75 to 276 s each on 16 vCPUs (AMD EPYC, Intel Xeon).", "rev-vdW-DF2 force constants of an adsorbate by finite differences in our DFT code, 10 runs (97 to 110 atoms): 142 to 490 s each on 16 vCPUs (AMD EPYC, Intel Xeon)."]}